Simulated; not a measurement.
{"formula": "AuAlO2", "space_group": "P6_3/mmc", "property": "effective masses", "method": {"name": "r²SCAN without spin–orbit coupling or phonons, as the bare bands' conductivity masses, averaged over each edge's carriers at 300 K", "program": "The DFT code and BoltzTraP2 26.3.1"}, "notes": ["A carrier's mass is the harmonic mean over directions.", "The distance to the next band is the least at one k-point, among the states within 0.1 eV of the edge.", "Spin–orbit coupling on its heavy atoms can change the masses markedly."], "caution": "Some of these results are doubtful; see the notes after them.", "structure": {"cell": {"a": 2.9, "c": 12.225}, "sites": [["Au", "2c", "1/3", "2/3", 0.25], ["Al", "2a", 0, 0, 0], ["O", "4f", "1/3", "2/3", 0.0771]], "relaxed_in": "r²SCAN", "starting_structure": "a calculated one from the Materials Project"}, "values": {"electron_mass_mₑ": 0.59, "electron_masses_by_direction_mₑ": {"in the ab plane": 1.2, "along c": 0.29}, "electron_density_of_states_mass_mₑ": 0.73, "effective_density_of_conduction_states_at_300_K_per_cm3": 1.6e+19, "conduction_bottom_at": "Γ", "distance_to_the_next_conduction_band_eV": 1.45, "hole_mass_mₑ": 0.98, "hole_masses_by_direction_mₑ": {"in the ab plane": 0.72, "along c": 3.4}, "hole_density_of_states_mass_mₑ": 5.7, "effective_density_of_valence_states_at_300_K_per_cm3": 3.4e+20, "valence_top_at": "M", "distance_to_the_next_valence_band_eV": 0.0}, "ground_state": {"method": "r²SCAN", "program": "dft", "energy_above_hull_meV_per_atom": 15, "magnetic_order": "none"}, "notes_on_the_results": {"notes": ["The gap of these bands, 0.99 eV, is well under HSE06's with spin–orbit coupling, 1.71, so a light band's mass is probably too light.", "The remaining notes are on the crystal's structure and ground state.", "In our tests on compounds of Rh, Ir, Pd, Pt or Au with oxygen or a halogen, so narrow a gap in r²SCAN was typically 45 to 65% narrower than HSE06's, which may itself be too wide."], "on_the_method": {"known_error": "These bands' gap is far from HSE06's, which our tests don't cover, and a light band's mass can then be off by a factor of two or more."}}, "run_times": {"this_property": ["r²SCAN single point with band energies, 7 runs (8 atoms, 128 k-points): from 5 s (bands at 26 k-points) to 14 s (bands at 320 k-points) on 4 vCPUs (AMD EPYC), summing to 66 s.", "BoltzTraP2, band interpolation and Boltzmann transport (8 atoms, 3 bands, 523 irreducible k-points): 72 s on 4 vCPUs (AMD EPYC).", "Together these used 9.2 vCPU-minutes."]}}